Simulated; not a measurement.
{"formula": "Pd(IO3)2", "space_group": "Pbca", "property": "point defect", "of": {"defect": "Cl on O's site", "site": ["O", "8c", 0.1178, 0.6764, 0.6054]}, "method": {"name": "DD-RSH-CAM supercell at one k-point, with the atoms held where r²SCAN+rVV10 left them after a search in PBEsol, and corrected for its size", "program": "VASP 6.6.1, with our DFT code for the band gap and the permittivities, and pydefect 0.10.1 for the correction", "known_error": "Seventeen donors' levels were 0.19 eV from measured ones on average, but the six deeper than 0.1 eV were 0.4 off and the worst 1.7."}, "notes": ["Charges from +1 to −1 were calculated, in a supercell of 144 atoms whose images lie 11.9 Å apart. There, at one mean-value k-point, away from Γ, VASP relaxed 13 defect structures with PBEsol, and then, with r²SCAN+rVV10, the best at each charge that the defect held. A relaxation stops, often at its first step in the second functional, once it is predicted to gain under 4 meV more in the first or 8 meV in the second, and that gain is counted. One that runs out of steps may have up to 50 meV left. The size correction (after Kumagai and Oba) uses a static permittivity of 8.5 to 9.7 by axis. Of three sites it is on the one that is lowest at a charge of +1, by 0.18 and 0.51 eV in PBEsol. Its other charges were started only there, and on another site its levels may differ.", "Only the nearest neighbours are listed, so longer bonds may be left out.", "The remaining notes are on the crystal's structure and ground state.", "In our tests on compounds of Rh, Ir, Pd, Pt or Au with oxygen or a halogen, the gap in r²SCAN+rVV10 was typically 30 to 50% narrower than HSE06's, which may itself be too wide."], "caution": "Some of these results are doubtful; see the notes after them.", "values": {"host_band_gap_eV": 4.31, "stable_charges": [1, 0, -1], "transition_levels": [{"charges": "+1/0", "above_valence_band_eV": 2.56, "below_conduction_band_eV": 1.74}, {"charges": "0/-1", "above_valence_band_eV": 2.76, "below_conduction_band_eV": 1.54}]}, "structure": {"cell": {"a": 5.858, "b": 5.947, "c": 14.876}, "sites": [["Pd", "4a", 0, 0, 0], ["I", "8c", 0.0355, 0.076, 0.3482], ["O", "8c", 0.1178, 0.6764, 0.6054], ["O", "8c", 0.1849, -0.0138, 0.4495], ["O", "8c", 0.2429, 0.7216, 0.2853]], "relaxed_in": "r²SCAN+rVV10", "starting_structure": "a measured one from the Crystallography Open Database"}, "ground_state": {"method": "r²SCAN+rVV10", "program": "our DFT code", "energy_above_hull_meV_per_atom": 7, "magnetic_order": "none"}, "notes_on_the_results": {"notes": ["VASP then ran DD-RSH-CAM on three of the defect's structures and on the perfect cell, with the atoms held. Those are the states that were stable in r²SCAN or might become so, and the hybrid hasn't tested any other charge. The valence-band top is the perfect cell's highest level, moved by r²SCAN's step from its k-point to the true top, and the gap of 4.3 eV is DD-RSH-CAM's by our DFT code. These values leave out spin–orbit coupling, which narrows the ground state's gap by 0.04 eV. DD-RSH-CAM's share of exact exchange falls from 100% at short range to 19% at long range, which is the inverse of the crystal's electronic permittivity, and is half way between at 0.4 Å. Where a band edge is made of d levels whose shell isn't full, DD-RSH-CAM's gap can be far too wide: by 1 to 3 eV in the monoxides from MnO to NiO (Liu et al., 2020, J. Phys.: Condens. Matter 32, 015502). In our tests it is 0.7 eV too wide in TiO₂, whose shell is empty, and in LiCoO₂, whose cobalt has no moment, it is 6.5 eV where HSE06 gives 4.2.", "As the Fermi level rises through the gap, the defect's charge goes from +1 to 0, then −1. (+1/0) lies 2.56 eV above the valence-band top and 1.74 eV below the conduction-band bottom. (0/−1) lies 2.76 eV above the valence-band top and 1.54 eV below the conduction-band bottom.", "Counting from the valence-band top, the study from r²SCAN+rVV10's energies, in HSE06's gap of 2.9 eV, has (+1/0) at 1.58 eV; (0/−1) at 1.80 eV. That puts (+1/0) 1.27 eV and (0/−1) 1.06 eV below HSE06's conduction-band bottom.", "At a charge of +1, it has 1 Pd at 2.23 Å and 1 I at 2.57 Å, where O had 1 I at 1.86 Å and 1 Pd at 2.01 Å. At a charge of 0, with one unpaired electron and 52% of the atoms' spin on one I, it has 1 Pd at 2.22 Å, where O had 1 I at 1.86 Å and 1 Pd at 2.01 Å (of which 1 I is now 2.74 Å away), and lies 0.3 Å off the site. At a charge of −1, it has 1 Pd at 2.22 Å, where O had 1 I at 1.86 Å and 1 Pd at 2.01 Å (of which 1 I is now 2.75 Å away), and lies 0.4 Å off the site.", "At a charge of −1, DD-RSH-CAM leaves a force of 2.2 eV/Å, net of any in the perfect cell, on an atom, so that state might gain up to some tenths of an eV by relaxing.", "The charge 0 is stable by only 0.10 eV, which is within this method's error, so it may not be stable at all."]}, "run_times": {"this_property": ["Our DFT code, r²SCAN DFPT permittivity and Born charges with their ground state (36 atoms, 32 k-points, further k-points of its own for the field's response): 4.2 min on 16 vCPUs (Intel Xeon).", "Our DFT code, RPA@r²SCAN dielectric matrix at one q-point with its ground state (36 atoms, 2 k-points, 2,162 empty bands, 100 eV screening cutoff): 3.2 min on 16 vCPUs (Intel Xeon).", "Our DFT code, DD-RSH-CAM single point (36 atoms, 36 k-points): 3.8 min on 32 vCPUs (AMD EPYC).", "Our DFT code, DD-RSH-CAM's screened stand-in single point with band energies (36 atoms, 36 k-points, bands at 4 k-points): 7.8 min on 32 vCPUs (Intel Xeon).", "Our DFT code, r²SCAN single point (36 atoms, 18 k-points): 19 s on 4 vCPUs (AMD EPYC).", "Our DFT code, r²SCAN single point (36 atoms, 80 k-points): 33 s on 16 vCPUs (Intel Xeon).", "Our DFT code, r²SCAN single point with band energies, 3 runs (36 atoms, 18 k-points): from 10 s (bands at 10 k-points) to 27 s (bands at 50 k-points) on 16 vCPUs, summing to 51 s.", "Our DFT code, HSE06 single point with band energies (36 atoms, 36 k-points, bands at 4 k-points): 7.5 min on 32 vCPUs (Intel Xeon).", "Our DFT code, r²SCAN single point with band energies (36 atoms, 36 k-points, bands at 4 k-points): 29 s on 16 vCPUs (Intel Xeon).", "Our DFT code, r²SCAN DFPT Γ-point phonons, permittivity and Born charges with their ground state (36 atoms, 32 k-points, further k-points of its own for the field's response): 3.0 min on 16 vCPUs (AMD EPYC).", "pydefect, finite-size charge corrections, 14 runs: 2 to 3 s each on 4 vCPUs (AMD EPYC), summing to 39 s.", "Its runs, timed or not, include those on the perfect crystal, and the semilocal search for the defect's structures."]}}